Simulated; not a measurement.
{"formula": "Mg4Ag3In2", "space_group": "C2/m", "property": "Bader charges", "method": {"name": "r²SCAN, with Bader's analysis of the density", "program": "our DFT code", "known_error": "In our tests on over 100 crystals, our DFT code's and VASP's mean charges of an element differed by 0.01 e in the median, and by about 0.3 e at most, in perchlorates, where our DFT code's match a calculation with all the electrons."}, "notes": ["Sites are numbered by element in the order of the structure's list, and are given only where an element's atoms differ by 0.05 e or more.", "A Bader charge is not an oxidation state: in a salt it's usually smaller, and in an alloy it also counts how the atoms share the space.", "Our own script averages the atoms' charges, and gives any maximum of the density on a bond between two like atoms of a non-metal or metalloid to those atoms.", "Electrons between the atoms, as in an electride, count as an atom's unless the density has a maximum there."], "values": {"mean_charges_e": {"Mg": 1.51, "Ag": -1.23, "In": -1.16}, "charges_of_unlike_sites_e": {"Ag1": -1.5, "Ag2": -1.1}, "mean_basin_volumes_Å3": {"Mg": 7.0, "Ag": 28.4, "In": 32.2}}, "structure": {"cell": {"a": 9.465, "b": 4.38, "c": 8.934, "beta": 106.65}, "sites": [["Mg", "4i", 0.0209, 0, 0.3403], ["Mg", "4i", 0.3443, 0, 0.1113], ["Ag", "2a", 0, 0, 0], ["Ag", "4i", 0.3436, 0, 0.4442], ["In", "4i", 0.3148, 0, 0.7663]], "relaxed_in": "r²SCAN", "starting_structure": "a calculated one from the Alexandria database"}, "ground_state": {"method": "r²SCAN", "program": "our DFT code", "energy_above_hull_meV_per_atom": 43, "magnetic_order": "none"}, "notes_on_the_results": {"notes": ["The remaining notes are on the crystal's structure and ground state.", "The crystal's relaxation began in space group P-1 with 9 atoms in the primitive cell, and ended within 0.03 Å of the higher symmetry of space group C2/m."]}, "run_times": {"this_property": ["Our DFT code, r²SCAN single point with Bader charges (9 atoms, 550 k-points): 20 s on 16 vCPUs (AMD EPYC)."]}}